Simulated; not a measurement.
{"fragment": "Cl", "formula": "Cl", "covered_by": "O*, 12 in the cell, or 10.4 a nm²", "face": "NiSi(111)", "about": "Part of a network of reactions for the thermal atomic layer deposition of NiSi on itself. The slab was cut from the crystal at rev-vdW-DF2's lattice (a = 5.156, b = 3.364, c = 5.600 Å), and is 8.2 Å thick, with its lowest 57% of atoms held and Ni and Si outermost. In rev-vdW-DF2 it had the lowest surface energy, by only 1 to 3%, of 39 endings of 9 low-index faces that aren't polar, each in its smallest cell, at chemical potentials midway between those of the film's equilibria with its two neighbouring solids. In rev-vdW-DF2's tests of this slab with Cl, CO and an adatom, a finer k-mesh than the energies' moved an energy of adsorption by up to 0.01 eV (0.8%), a wider cell (where the site was the same) by 0.009 eV (0.7%), and more held layers by 0.03 eV (2.3%), where the percentages are of those energies' mean size.", "method": "Plane-wave PAW DFT in our DFT code. rev-vdW-DF2 made the structures and vibrations, from starts that learned potentials proposed, and r²SCAN+rVV10, optB88-vdW and RPBE are single points on those structures. optB88-vdW is close kin to rev-vdW-DF2, so their agreement shows little. RPBE has no dispersion, so it binds large fragments too weakly, to the slab and to each other. A star marks what is adsorbed. Energies are electronic, with no zero-point energy unless they say so. PET-MAD ran with D3 dispersion. The slab is Ni42Si48, with its lowest 51 atoms held, in a cell of 1.16 nm² by 25 Å, with a dipole correction. Its k-mesh is 2×2 shifted for structures and 3×3 shifted for energies, which are extrapolated from a Gaussian smearing of 0.2 eV. Each energy had a search for lower electronic states. rev-vdW-DF2's also tested for a magnet, and the other methods have spin only where it found one. In a bond or a structure the slab's atoms are marked (s) and the layer's (l), and z is from the slab's highest atom under the layer alone. Atoms count as bonded within 1.22 times the sum of their covalent radii plus 0.1 Å, and hollows of different stacking aren't told apart. Wavenumbers are with the slab held still, so by the reduced mass the stretch of a bond to one of its atoms is too low, by up to about half where that atom is much the lighter. The layer is held still too, so the stretch of a heavy atom's bond to one of its light atoms can be several times too low. The layer's copies are spectators, and whatever the equation names is added to them. Every structure has that same count, which stay whole on the slab but are arranged anew, and its energy is taken against the layer alone, as its own search arranged it, which needn't be the lowest way. What is added can squeeze the spectators into the rest of a small cell, which can cost more than on a wide face at this coverage. Only a metal atom that is added, bare or in a complex, may bond to spectators, and not if one of its ligands is their like. Any other bond to one counts as another species, and so as another step. Whether such a layer would form, or last at a process's temperature, isn't tested here.", "the_layer_alone_in_rev-vdW-DF2": {"copies_by_their_bonds": {"O to 2 Si": 9, "O to 2 Ni and 1 Si": 1, "O to 1 Ni and 2 Si": 1, "O to 1 Ni and 1 Si": 1}, "it_rebuilds_the_face": "It moves atoms of the slab by up to about 1.8 Å."}, "known_errors": ["Against 9 binding energies of H, O and small molecules on Ru, Rh and Ir, derived from measurements, the mean absolute error was 0.33 eV (29% of the mean size) in rev-vdW-DF2, 0.49 (43%) in r²SCAN+rVV10, 0.33 (29%) in optB88-vdW and 0.29 (25%) in RPBE. In rev-vdW-DF2, all of them were too strong. RPBE's error is mostly that of NH₃ and two alkanes, which it binds too weakly or not at all. In rev-vdW-DF2, 7 differences between them of over 0.2 eV (0.61 on average) were 25% off, and 100% had the right sign. So rev-vdW-DF2 missed our pass mark (0.2 eV and 25%, with differences under 50% off and 85% right in sign). Trends between faces are barely tested. No measured case had a halogen, a precursor or a large ligand, or was on Mo or a compound.", "That check is of clean faces. Among spectators only two values were checked, water's binding among O on Ru and CO's barrier to burning among O on Rh (with 0.44 of a layer, against the measured 0.5), and the mean absolute error was 0.18 eV (20% of the mean size) in rev-vdW-DF2, 0.33 (37%) in r²SCAN+rVV10, 0.18 (21%) in optB88-vdW and 0.27 (30%) in RPBE. These are too few for a pass.", "A lower arrangement may exist. A fragment that is no step's reactant has seldom had such a start.", "Of 161 random states and tops on covered faces, a search twice as long from another seed found one lower by over 0.1 eV for 29 (18%), by 1.12 eV at most, and only a higher one for 25. It found one for 1 of the 2 that had none.", "In 14 random cases with no spin in the narrower cells, VASP's r²SCAN+rVV10 gave the saddles' heights over their two ends within 0.008 eV of this program's on average (1.0% of their mean size), and 0.04 eV at worst."], "search": "The learned potential PET-MAD relaxed 62 starts, and then 32 changes to the lowest. Some were set aside, as one of the slab's atoms left its site (3 starts). Another learned potential relaxed the lowest again. DFT relaxed 3 of the proposed structures.", "reaction": "Cl(g) → Cl*", "its_energy_eV": {"covered": {"r²SCAN+rVV10": -3.66, "optB88-vdW": -3.52, "RPBE": -3.17, "signs": "agree"}, "clean": {"rev-vdW-DF2": -3.84, "r²SCAN+rVV10": -3.98, "optB88-vdW": -3.82, "RPBE": -3.45}}, "rise_from_the_clean_face_eV": {"r²SCAN+rVV10": 0.32, "optB88-vdW": 0.3, "RPBE": 0.28, "signs": "agree"}, "in_rev-vdW-DF2": {"bonded": "Cl to 1 Si", "bonded_on_the_clean_face": "Cl to 1 Si", "bonds_to_the_slab_Å": {"Cl1–Si(s)": [2.07]}, "bader_charge_e": -0.71, "work_function_eV": {"the_layer_alone": 5.59, "with_it": 5.9}, "to_the_nearest_spectators_Å": ["Cl1–O(l) 2.96", "Cl1–O(l) 3.02", "Cl1–O(l) 3.65"], "structure_Å": "Cl1 0.00 0.00 2.30; Si(s) 0.39 -1.16 0.63; O(l) -0.61 -2.47 0.79; O(l) 1.92 -1.80 0.81; O(l) 2.39 1.48 -0.02"}, "notes_on_the_results": {"doubts": ["Cl*, with the layer, moves an atom of the slab by about 1.96 Å, so it doesn't simply lie on the face as that was cut.", "In rev-vdW-DF2 1 of 3 starts of Cl* didn't stay as they were. The lowest of those moved an atom of the surface by 2.4 Å, 0.44 eV above the given state."]}, "run_times": ["a search for a fragment's layers with the learned potential PET-MAD (111 atoms): 2,216 s on 16 vCPUs (AMD EPYC).", "anneals by molecular dynamics, and relaxations with a learned potential, and not DFT (102 atoms): 138 s on one shared H100.", "relaxations with a learned potential, and not DFT, 2 runs (102 to 103 atoms): 1 to 3 s each on one shared H100.", "rev-vdW-DF2 relaxation of a slab in our DFT code, 8 runs (102 to 103 atoms): 75 to 252 s each on 16 vCPUs (AMD EPYC, Intel Xeon).", "rev-vdW-DF2 single point on a slab in our DFT code, with a search for lower electronic states, 6 runs (102 to 103 atoms): 29 to 364 s each on 16 vCPUs (AMD EPYC, Intel Xeon).", "a search for a fragment's poses with the learned potential PET-MAD (91 atoms): 114 s on 16 vCPUs (AMD EPYC).", "a search for a fragment's poses among spectators with the learned potential PET-MAD (103 atoms): 731 s on 16 vCPUs (AMD EPYC).", "r²SCAN+rVV10 single point on a slab in our DFT code, with a search for lower electronic states, 3 runs (102 to 103 atoms): 178 to 342 s each on 16 vCPUs (AMD EPYC, Intel Xeon).", "optB88-vdW single point on a slab in our DFT code, with a search for lower electronic states, 3 runs (102 to 103 atoms): 38 to 112 s each on 16 vCPUs (AMD EPYC, Intel Xeon).", "RPBE single point on a slab in our DFT code, with a search for lower electronic states, 3 runs (102 to 103 atoms): 56 to 84 s each on 16 vCPUs (AMD EPYC).", "rev-vdW-DF2 force constants of an adsorbate by finite differences in our DFT code (103 atoms): 163 s on 16 vCPUs (AMD EPYC)."]}